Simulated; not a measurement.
{"formula": "RbYbInTe3", "space_group": "Cmcm", "property": "electric field gradients and quadrupole couplings", "method": {"name": "r²SCAN+rVV10", "program": "dft", "known_error": "In our tests on 74 crystals, none a known magnet or with a U, 83 quadrupole couplings lay typically 10% from the measured ones, but small ones can be far off, and in four salts with nearly degenerate d orbitals Fe's Mössbauer splittings were mostly 1.6 to 3 times too large."}, "notes": ["The gradients are for atoms at rest. Vzz is the tensor's principal value of largest size. A coupling is the size of eQVzz/h, for the isotope's tabulated quadrupole moment Q (Stone, IAEA, INDC(NDS)-0833, 2021). A site's number counts its element's sites in the structure's order.", "Spin–orbit coupling is left out, which can move the gradients at and beside Yb, In and Te. In our tests it moved some heavy elements' by next to nothing, and Bi's in Bi₂Se₃ by over half.", "The gradients are those of the magnetic state, whose order, uneven filling of the orbitals or slight distortion can give a site a gradient or an asymmetry that the structure's symmetry forbids. Where it makes a site's atoms differ, the largest is given. An NQR line leaves out the hyperfine field of that order, which would split it.", "The remaining notes are on the crystal's structure and ground state.", "r²SCAN binds trivalent Yb too weakly, by about 0.6 eV for each Yb atom beyond its usual error, and divalent YbCl₂ by 0.4, in our tests against measurement."], "caution": "Some of these results are doubtful; see the notes after them.", "structure": {"cell": {"a": 4.581, "b": 16.053, "c": 11.87}, "sites": [["Rb", "4c", 0, 0.2484, 0.25], ["Yb", "4a", 0, 0, 0], ["In", "4c", 0, 0.5371, 0.25], ["Te", "4c", 0, 0.9288, 0.25], ["Te", "8f", 0, 0.3691, 0.5546]], "relaxed_in": "r²SCAN+rVV10", "starting_structure": "a calculated one from the Open Quantum Materials Database"}, "values": {"sites": {"Rb": {"Vzz_1e21_V_per_m2": 0.87, "asymmetry": 0.45, "isotope": "87Rb", "quadrupole_coupling_size_MHz": 2.82, "highest_NQR_line_MHz": 1.46}, "Yb": {"Vzz_1e21_V_per_m2": null}, "In": {"Vzz_1e21_V_per_m2": -7.96, "asymmetry": 0.81, "Vzz_axis": "along c", "isotope": "115In", "quadrupole_coupling_size_MHz": 149, "highest_NQR_line_MHz": 23.4}, "Te1": {"Vzz_1e21_V_per_m2": 28.4, "asymmetry": 0.97}, "Te2": {"Vzz_1e21_V_per_m2": 40.4, "asymmetry": 0.06}}}, "ground_state": {"method": "r²SCAN+rVV10", "program": "dft", "energy_above_hull_meV_per_atom": 40, "magnetic_order": "ferromagnetic", "kind_of_order_is_decided_in_this_method": false}, "notes_on_the_results": {"notes": ["In 10²¹ V/m², Vzz comes out as +3.63 (asymmetry 0.26) at Yb. That isn't given as a value, since the f shell may be partly filled, and this calculation can't be relied on for which of its orbitals are filled.", "By Löwdin's projections, In's p orbital along the axis of Vzz holds 0.65 electrons, and the two across it 0.59 each on average. These counts move charge from anions to cations, so they compare only between sites with like neighbours, and to about 0.03 electron. In our tests an imbalance of under 0.2 electron followed the gradient poorly.", "At Rb, Te1 and Te2, a coarser mesh of k-points may change the gradient by up to a quarter, or by 0.04 × 10²¹ V/m² where it is small.", "Where the asymmetry is near 1, Vzz's sign and axis say little.", "The remaining notes are on the crystal's structure and ground state.", "The magnetic order is undecided, since no order with opposed spins was tried. DFT often gives a metal weak moments that the real one lacks, so this one's may not be real.", "r²SCAN puts ytterbium's filled 4f states too high, which often closes a gap, and then makes its magnetic order unreliable. In that functional the crystal's electrons nearly fill whole bands, so the real one may well be a semiconductor.", "Spin–orbit coupling takes the ground state's density of states at the Fermi level from 0.54 to 2.37 per eV per atom. So large a change may come from a sharp peak, and is then unreliable.", "Its moment on Yb probably comes from its 4f states lying too high, since divalent Yb has none."]}, "run_times": {"this_property": ["r²SCAN+rVV10 single point with electric field gradients, 2 runs (12 atoms, spin-polarised): 92 s (270 k-points) and 2.8 min (432 k-points) on 16 vCPUs (Intel Xeon).", "r²SCAN+rVV10 single point (12 atoms, 270 k-points, spin-polarised): 2.0 min on 16 vCPUs (Intel Xeon).", "Together these used 1.7 vCPU-hours."]}}